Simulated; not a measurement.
{"formula": "RaPaO3", "space_group": "Pnma", "property": "refractive index and optical absorption", "method": {"name": "r²SCAN by independent particles, moved to HSE06's gap, without excitons, local fields, phonons or spin–orbit coupling", "program": "dft", "known_error": "We have no test on magnets, and in our tests on 54 other crystals with direct gaps over 1.2 eV, it missed the refractive index measured below the gap by 3% on average."}, "notes": ["Spin–orbit coupling, which is left out, splits a partly filled f shell, and may change the gap and this spectrum markedly.", "The onsets share the error of HSE06's gap. We have no test on such magnets, and in our tests on four magnetic dioxides of actinides HSE06 missed the measured gap by 0.3 eV on average.", "The remaining notes are on the crystal's structure and ground state.", "Rough estimates, from structures that learned potentials relaxed, put some other structures of this formula higher, and DFT didn't calculate them.", "Nearly all the compounds of Ra from which the hull is built are copies of like elements' compounds, so a missing competing phase is likelier than usual.", "Few compounds of Pa have been made, so a missing competing phase is likelier than usual.", "A partly filled 5f shell has several states in r²SCAN, and a calculation can end in one that is up to 0.1 eV per atom above the lowest, with another gap and another ranking of the magnetic orders.", "r²SCAN puts the filled 5f levels of protactinium too high and the empty ones too low, so the real gap may be much wider than r²SCAN's, as it was by 1.5 to 2 eV in our tests of three dioxides.", "With spin–orbit coupling a gap in r²SCAN is usually too narrow, so it needn't be nearer the real one than the gap without.", "r²SCAN can choose the wrong magnetic order, or give one to a crystal that really has none."], "caution": "Some of these results are doubtful; see the notes after them.", "values": {"refractive_index_at_long_wavelengths": 2.05, "electronic_permittivity": 4.21, "refractive_index_at_589_nm": 2.19, "refractive_index_at_589_nm_by_polarisation": {"along a": 2.2, "along b": 2.18, "along c": 2.19}, "birefringence_at_long_wavelengths": 0.01, "birefringence_at_589_nm": 0.016, "abbe_number": null, "onset_of_direct_absorption_at_1_per_μm_eV": 2.22, "onset_above_band_gap_eV": 0.47, "onset_of_direct_absorption_at_10_per_μm_eV": 6.66, "direct_absorption_at_589_nm_per_μm": 0.25, "efficiency_of_an_ideal_solar_cell_0.5_μm_thick_by_direct_absorption_percent": 14.9}, "structure": {"cell": {"a": 6.354, "b": 8.966, "c": 6.395}, "sites": [["Ra", "4c", 0.0079, 0.25, 0.4949], ["Pa", "4a", 0, 0, 0], ["O", "4c", 0.4939, 0.25, 0.5654], ["O", "8d", 0.2378, 0.5357, 0.7381]], "relaxed_in": "r²SCAN", "starting_structure": "a guess, made by putting other elements into another crystal's structure, with its cell estimated from like compounds, by learned potentials and a fit to DFT's volumes"}, "ground_state": {"method": "r²SCAN", "program": "dft", "energy_above_hull_meV_per_atom": 0, "magnetic_order": "antiferromagnetic"}, "notes_on_the_results": {"notes": ["Every transition is moved up by 1.02 eV, which makes the least direct gap 1.75 eV, as in HSE06. That is also its band gap.", "The transition across r²SCAN's least direct gap, at Γ, is forbidden or nearly so: its Kane energy 2|p|²/m is under 0.01 eV. No transition at that point up to 3.0 eV higher has a mean Kane energy of 1 eV.", "Direct absorption that is under 1 per μm, but can still matter in a thick piece, begins at the least direct gap of 1.75 eV.", "The polarisations' onsets lie close together: their spread, from where one reaches 1 per μm to where all do, is 0.02 eV.", "Up to 9 eV, the mean ε₂, smoothed by 0.1 eV, has peaks of 1.2 at 2.5 eV, 0.67 at 3.9 eV and 7.3 at 8.4 eV.", "Light of 589 nm lies above the direct gap, so the index there is the real part of a complex one, which we haven't tested and which can change fast with the wavelength. The mean index doesn't rise from 656 nm to 486, where it is 2.14 and 2.10, so it has no Abbe number.", "Sunlight (AM1.5G) offers 21.1 mA/cm² above the band gap of 1.75 eV, of which a film 500 nm thick on a mirror, with no reflection at its front, absorbs 11.3. With only the radiative loss of a perfect absorber with that gap, a film's efficiency would be 14.9%. That is as uncertain as the absorption near the edge.", "The shift exceeds the gap that it corrects, so the strength of the absorption near the edge is uncertain. Where that absorption is strong, the index is uncertain too, even at long wavelengths. In a magnet one shift for all transitions is crude, and those within an ion's own shell, which colour many such crystals, are missing. With Pa, spin–orbit coupling could lower the edge by anything from almost nothing to about 1.2 eV, and no value from this spectrum is corrected for that. If p, d or f levels of Pa form a band edge, spin–orbit coupling mixes them, which can brighten a weak or forbidden transition, though not one that parity forbids. r²SCAN misplaces the f levels of Pa, so the transitions from or to them are unreliable.", "The remaining notes are on the crystal's structure and ground state.", "The ground state's moments on protactinium are the spins alone, without the orbital moments that spin–orbit coupling brings. The real moments on protactinium, and their order, may be quite different, or they may vanish."]}, "run_times": {"this_property": ["HSE06 single point with band energies, 2 runs (20 atoms, 18 k-points, bands at 7 k-points, spin-polarised): 19 to 21 min each on 32 vCPUs (Intel Xeon).", "PBEsol+U single point, 2 runs (20 atoms, 8 k-points, spin-polarised): 47 s to 1.9 min each on 4 vCPUs (Intel Xeon).", "PBEsol+U search for the lowest filling of the orbitals (20 atoms, 8 k-points, spin-polarised, light settings): 67 s on 4 vCPUs (Intel Xeon).", "r²SCAN single point with independent-particle optics, 2 runs (20 atoms, 96 k-points, spin-polarised): 1.9 min (1 k-point for the optics, 96 empty bands) and 31 min (140 empty bands, k·p interpolation between the k-points) on 16 vCPUs (Intel Xeon).", "Together these used 30 vCPU-hours."]}}